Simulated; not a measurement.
{"material": "amorphous SiO₂/largely crystalline HfO₂ with an oxide layer of 75% Al and 25% P", "family": "dipole layers between amorphous silica and largely crystalline hafnia", "design": {"dopant": "Al", "codopant": "P", "share": 25}, "added_cations_1e14_per_cm2": {"Al": 5.44, "P": 1.81}, "method": "Learned potentials made this structure. NEP89 quenched the two films, and PET-MAD relaxed them, and then, with every mass set to 25 u, melted the middle of the stack at 5000 K, held it at 3200 K for 4.5 ps, cooled it to 1400 K in 9 ps and then to 100 K, and relaxed it. r²SCAN at 500 eV (PAW, Γ point, dipole correction) then relaxed it for up to 12 steps, towards 0.12 eV/Å. Atoms tagged 0 stayed where the potentials put them, and those tagged 2 moved as one body. The undoped stacks' and crystalline oxides' values were calculated beforehand in the DFT code, with the same PAW files. A threshold shift is the vacuum step of a blank, which is the same stack with a layer of HfO₂, less this stack's. In trials with P alone, no chain of bonds joined the silica to the hafnia in 3 of 16 cells. The shift of such a cell is that of two separate faces with the oxide between them, and not of a bonded gate stack.", "check_against_measurements": "This method missed its check: for six elements, differences between mean shifts were 0.32 V off, where 0.25 was allowed and predicting no change gives 0.44. That supports a large change's direction, and not its size. The other quantities are unchecked. Measured with Al alone, in other stacks: +40 mV for each 10¹⁴/cm² (Suarez-Segovia et al., IEEE Electron Device Letters), and +0.12 V for 0.56 nm of its oxide (Zheng et al., IEEE Transactions on Electron Devices, 2022). No measured shift was compared for P.", "limits": "There is no silicon channel, gate metal or fixed charge, and the layer was put at the interface by hand. The potentials have no explicit long-range electrostatics. PET-MAD's energies favour large dipoles more than r²SCAN's do, so it probably exaggerates differences between layers. The slab's free faces can set its gap. The melt's height is fixed by an assumed volume for each oxide, which the added thickness mostly repeats.", "note": "This is one small glass. Its step scatters from glass to glass by 0.6 to 1.2 V, depending on the layer, so only the mean of many is a prediction. A state's shares are as the DFT code divides it among the atoms, and another division would give other shares.", "zero_of_the_shifts": "The blank only adds HfO₂ to HfO₂, which should shift nothing, yet its vacuum step lies 0.26 ± 0.05 V from that of the stack with no layer, for an unknown cause. So the zero of these shifts is unsure by about that much, and those from the blank were mostly more negative than the measured ones.", "threshold_shift_of_all_cells_V": {"mean": 0.041, "standard_error": 0.094, "cells": 127, "mean_from_the_stack_with_no_layer": 0.302}, "r2SCAN": {"vacuum_step_hafnia_less_silica_eV": -2.998, "slab_gap_eV": 3.446, "highest_filled_state_shares": {"O": 0.96, "Si": 0.04, "Hf": 0.0, "Al": 0.0, "P": 0.0}, "lowest_empty_state_shares": {"O": 0.39, "Si": 0.0, "Hf": 0.61, "Al": 0.0, "P": 0.0}, "threshold_shift_V": 1.708, "largest_force_left_eV_per_angstrom": 0.071, "dopants": {"Al": {"effective_coordination_number": 3.9, "oxygen_bond_angstrom": 1.763, "share_of_its_oxygens_on_Si": 0.45, "share_of_its_oxygens_on_Hf": 0.35}, "P": {"effective_coordination_number": 3.97, "oxygen_bond_angstrom": 1.535, "share_of_its_oxygens_on_Si": 0.0, "share_of_its_oxygens_on_Hf": 0.38}}, "Si_O_Si_bridges": 43, "oxygens_on_one_Si": 10, "O_O_bonds": 0}, "structure_from_the_learned_potentials": {"cell_angstrom": [10.5, 10.5, 29.0], "elements": "O Si O Si O O O Si Si Si Si O O O O O O O Si O O O O O O O O Si Si O O O Si Si Si Si O O O O O Si O Si Si O O Si O O O Si Si Si O O Si O O O O O O O O O O Si Si O O Si O O O Hf Hf O O O O Hf Hf O O Hf O O O Hf Hf O Hf O O O O O O Hf Hf Hf O Hf Hf O O O O O O O O O Hf Hf Hf O O O O Hf Hf O O O Hf O O Hf O Hf Hf O Hf O O O O Hf O O O O O O O Al O Al O O Al O Al Al O O O P P O Al O O O", "tags": "0001110010001000011100110010001011000011000011100001111111001111101111101221112211222212211111211122221112111111111222212222221111212121221222221111111111111111111111", "positions_angstrom": [[5.39, 8.342, 5.882], [2.246, 3.444, 5.966], [2.34, 6.485, 7.95], [3.486, 0.432, 15.572], [8.712, 3.83, 10.943], [6.18, 2.406, 10.017], [1.194, 2.421, 5.248], [0.856, 8.887, 6.464], [7.619, 4.806, 10.182], [4.861, 2.137, 6.58], [2.404, 6.354, 6.321], [0.125, 1.775, 7.573], [9.318, 8.836, 10.361], [1.341, 10.381, 6.027], [5.27, 7.155, 8.197], [6.27, 3.005, 6.592], [5.158, 4.375, 8.441], [0.829, 4.774, 11.715], [0.856, 1.096, 10.781], [5.045, 0.374, 11.241], [3.773, 2.955, 5.673], [7.704, 4.504, 8.476], [7.012, 1.478, 12.557], [3.41, 5.265, 12.247], [3.962, 6.274, 5.952], [1.108, 8.76, 8.062], [2.142, 7.926, 10.384], [6.443, 4.4, 7.445], [5.823, 9.786, 6.496], [7.312, 9.922, 5.907], [5.155, 3.526, 12.922], [1.628, 7.661, 5.726], [8.958, 7.431, 9.627], [4.71, 4.374, 11.657], [0.986, 2.712, 8.553], [5.941, 8.342, 9.053], [6.418, 5.698, 6.453], [5.719, 9.681, 8.124], [1.589, 10.352, 11.468], [1.321, 8.218, 13.013], [4.353, 1.982, 8.132], [0.433, 1.247, 6.07], [5.031, 0.62, 6.022], [8.786, 10.09, 6.459], [2.122, 8.825, 11.777], [5.595, 8.408, 10.608], [6.085, 9.395, 13.205], [1.553, 7.498, 8.963], [9.752, 8.802, 6.196], [9.444, 0.815, 5.608], [1.853, 4.984, 5.631], [1.967, 4.805, 12.902], [10.348, 3.764, 10.88], [5.13, 9.374, 11.868], [9.98, 0.744, 10.057], [1.344, 5.698, 14.059], [6.449, 1.199, 11.083], [3.909, 3.498, 10.506], [0.121, 3.906, 9.2], [8.699, 10.322, 8.075], [7.438, 0.164, 10.324], [7.58, 7.935, 8.811], [8.323, 6.234, 10.491], [10.454, 6.896, 9.153], [1.773, 1.768, 9.615], [2.088, 3.343, 7.565], [3.666, 8.867, 12.228], [8.828, 10.228, 9.676], [4.835, 3.012, 9.282], [6.12, 4.927, 10.929], [1.19, 4.127, 16.25], [5.295, 6.881, 6.596], [6.463, 9.561, 18.038], [7.74, 0.598, 23.748], [7.412, 9.348, 21.934], [4.749, 6.081, 19.583], [7.55, 0.826, 17.52], [0.918, 7.543, 20.037], [10.181, 0.603, 23.697], [4.884, 9.354, 21.738], [4.329, 1.493, 14.735], [1.707, 4.097, 18.257], [1.05, 4.098, 22.223], [2.49, 4.097, 23.75], [4.931, 7.603, 23.696], [8.886, 5.848, 23.323], [4.367, 4.294, 15.607], [7.74, 4.098, 23.752], [2.163, 2.348, 21.935], [9.772, 2.346, 19.582], [5.805, 8.945, 16.218], [2.966, 5.616, 18.769], [7.181, 4.085, 18.434], [6.122, 0.626, 20.153], [2.49, 0.597, 23.749], [8.508, 2.636, 17.928], [9.205, 0.452, 16.473], [0.806, 0.682, 20.099], [7.412, 2.35, 21.936], [3.635, 5.848, 23.324], [3.636, 9.347, 23.323], [6.3, 4.1, 22.224], [0.541, 5.919, 18.021], [9.742, 6.003, 19.604], [10.086, 9.366, 19.646], [2.162, 9.348, 21.935], [3.136, 2.724, 18.722], [6.009, 7.581, 20.131], [4.883, 7.261, 15.998], [0.686, 4.095, 20.016], [0.65, 2.276, 18.149], [5.795, 4.084, 20.049], [6.733, 0.191, 15.603], [6.063, 2.306, 18.033], [4.838, 2.144, 19.629], [1.049, 0.598, 22.224], [8.886, 2.349, 23.325], [10.181, 4.104, 23.694], [10.135, 2.355, 21.739], [8.918, 7.796, 19.541], [7.741, 7.598, 23.749], [1.05, 7.598, 22.221], [8.886, 9.348, 23.324], [2.49, 7.597, 23.747], [10.134, 9.357, 21.738], [10.134, 5.857, 21.738], [5.137, 9.38, 19.589], [1.149, 9.417, 18.205], [8.842, 0.43, 19.205], [1.948, 7.477, 18.188], [2.162, 5.847, 21.935], [2.055, 0.796, 18.363], [6.3, 7.598, 22.223], [3.656, 0.365, 19.526], [6.299, 0.598, 22.223], [1.611, 7.374, 16.112], [7.413, 5.847, 21.937], [10.181, 7.603, 23.694], [3.783, 7.959, 18.956], [3.635, 2.347, 23.325], [4.885, 2.354, 21.741], [4.93, 4.102, 23.696], [4.931, 0.6, 23.695], [4.884, 5.857, 21.74], [2.354, 3.347, 13.815], [2.271, 1.38, 16.272], [5.64, 5.441, 17.942], [4.202, 3.179, 14.302], [8.833, 0.037, 13.993], [0.748, 5.818, 15.667], [7.1, 5.316, 15.822], [7.627, 7.73, 16.338], [5.313, 5.585, 16.151], [9.492, 6.141, 15.654], [1.61, 8.596, 14.689], [1.402, 2.662, 15.227], [2.954, 9.688, 14.745], [0.046, 1.672, 14.767], [0.314, 9.661, 15.209], [9.857, 0.319, 15.075], [8.16, 6.306, 16.366], [8.365, 5.764, 17.853], [7.09, 0.257, 13.789], [4.209, 10.214, 16.864], [0.362, 2.384, 11.642], [8.607, 4.215, 19.881]]}, "structure_after_r2SCAN": {"cell_angstrom": [10.5, 10.5, 29.0], "elements": "O Si O Si O O O Si Si Si Si O O O O O O O Si O O O O O O O O Si Si O O O Si Si Si Si O O O O O Si O Si Si O O Si O O O Si Si Si O O Si O O O O O O O O O O Si Si O O Si O O O Hf Hf O O O O Hf Hf O O Hf O O O Hf Hf O Hf O O O O O O Hf Hf Hf O Hf Hf O O O O O O O O O Hf Hf Hf O O O O Hf Hf O O O Hf O O Hf O Hf Hf O Hf O O O O Hf O O O O O O O Al O Al O O Al O Al Al O O O P P O Al O O O", "tags": "0001110010001000011100110010001011000011000011100001111111001111101111101221112211222212211111211122221112111111111222212222221111212121221222221111111111111111111111", "positions_angstrom": [[5.39, 8.342, 5.882], [2.246, 3.444, 5.966], [2.34, 6.485, 7.95], [3.437, 0.671, 15.361], [8.694, 3.839, 10.929], [6.246, 2.416, 9.864], [1.194, 2.421, 5.248], [0.856, 8.887, 6.464], [7.641, 4.836, 10.144], [4.861, 2.137, 6.58], [2.404, 6.354, 6.321], [0.125, 1.775, 7.573], [9.353, 8.84, 10.349], [1.341, 10.381, 6.027], [5.27, 7.155, 8.197], [6.27, 3.005, 6.592], [5.158, 4.375, 8.441], [0.797, 4.875, 11.57], [0.881, 1.163, 10.778], [5.082, 0.422, 11.187], [3.773, 2.955, 5.673], [7.704, 4.504, 8.476], [6.999, 1.703, 12.372], [3.42, 5.412, 12.014], [3.962, 6.274, 5.952], [1.108, 8.76, 8.062], [2.202, 7.984, 10.334], [6.443, 4.4, 7.445], [5.823, 9.786, 6.496], [7.312, 9.922, 5.907], [5.203, 3.809, 12.917], [1.628, 7.661, 5.726], [8.976, 7.44, 9.62], [4.742, 4.486, 11.561], [0.986, 2.712, 8.553], [5.941, 8.342, 9.053], [6.418, 5.698, 6.453], [5.719, 9.681, 8.124], [1.699, 10.465, 11.437], [1.247, 8.365, 12.859], [4.353, 1.982, 8.132], [0.433, 1.247, 6.07], [5.031, 0.62, 6.022], [8.786, 10.09, 6.459], [2.149, 8.915, 11.679], [5.638, 8.435, 10.63], [6.035, 9.556, 13.254], [1.553, 7.498, 8.963], [9.752, 8.802, 6.196], [9.444, 0.815, 5.608], [1.853, 4.984, 5.631], [1.981, 4.974, 12.681], [10.322, 3.796, 10.84], [5.126, 9.436, 11.825], [10.014, 0.751, 10.074], [1.42, 5.924, 13.806], [6.481, 1.244, 10.936], [3.981, 3.446, 10.532], [0.121, 3.906, 9.2], [8.699, 10.322, 8.075], [7.479, 0.136, 10.335], [7.581, 7.933, 8.826], [8.362, 6.244, 10.496], [10.472, 6.893, 9.166], [1.8, 1.818, 9.622], [2.088, 3.343, 7.565], [3.682, 8.908, 12.201], [8.875, 10.231, 9.661], [4.846, 3.012, 9.25], [6.135, 5.005, 10.831], [1.004, 4.371, 15.849], [5.295, 6.881, 6.596], [6.418, 9.728, 17.485], [7.444, 0.959, 23.215], [7.116, 9.709, 21.401], [4.538, 6.453, 19.071], [7.295, 1.112, 17.146], [0.617, 7.854, 19.554], [9.885, 0.964, 23.164], [4.587, 9.715, 21.205], [4.28, 1.707, 14.511], [1.492, 4.424, 17.824], [0.754, 4.459, 21.69], [2.193, 4.458, 23.217], [4.634, 7.964, 23.163], [8.59, 6.209, 22.79], [4.141, 4.541, 15.428], [7.444, 4.459, 23.219], [1.867, 2.709, 21.402], [9.496, 2.71, 19.07], [5.761, 9.17, 15.535], [2.724, 5.947, 18.378], [6.94, 4.42, 17.877], [5.897, 0.96, 19.565], [2.194, 0.958, 23.216], [8.279, 2.958, 17.409], [9.084, 0.559, 16.283], [0.522, 1.03, 19.622], [7.116, 2.71, 21.403], [3.338, 6.208, 22.791], [3.339, 9.707, 22.79], [6.004, 4.46, 21.691], [0.308, 6.217, 17.5], [9.483, 6.336, 19.064], [9.784, 9.715, 19.112], [1.866, 9.709, 21.402], [2.883, 3.062, 18.301], [5.75, 7.979, 19.612], [4.751, 7.55, 15.394], [0.401, 4.466, 19.531], [0.414, 2.617, 17.688], [5.554, 4.441, 19.518], [6.656, 0.626, 15.283], [5.823, 2.664, 17.521], [4.604, 2.504, 19.11], [0.753, 0.959, 21.691], [8.59, 2.71, 22.792], [9.885, 4.464, 23.16], [9.839, 2.716, 21.206], [8.661, 8.13, 18.992], [7.445, 7.959, 23.216], [0.754, 7.959, 21.688], [8.589, 9.709, 22.791], [2.194, 7.958, 23.214], [9.838, 9.718, 21.204], [9.837, 6.218, 21.205], [4.927, 9.743, 18.869], [0.94, 9.739, 17.796], [8.572, 0.819, 18.867], [1.715, 7.796, 17.795], [1.866, 6.208, 21.402], [1.792, 1.124, 18.003], [6.003, 7.959, 21.69], [3.422, 0.726, 19.08], [6.003, 0.958, 21.69], [1.471, 7.628, 15.774], [7.116, 6.208, 21.404], [9.885, 7.964, 23.161], [3.559, 8.273, 18.425], [3.339, 2.708, 22.792], [4.589, 2.715, 21.208], [4.634, 4.463, 23.163], [4.635, 0.961, 23.162], [4.587, 6.218, 21.206], [2.31, 3.502, 13.562], [2.168, 1.611, 15.947], [5.482, 5.879, 17.448], [4.112, 3.388, 14.153], [8.806, 0.145, 13.786], [0.599, 6.077, 15.303], [6.908, 5.545, 15.317], [7.504, 7.976, 15.657], [5.131, 5.889, 15.676], [9.34, 6.342, 15.09], [1.576, 8.863, 14.463], [1.264, 2.877, 14.912], [2.978, 9.882, 14.556], [-0.154, 1.93, 14.597], [0.35, 9.982, 14.998], [9.771, 0.525, 14.897], [8.005, 6.54, 15.784], [8.188, 6.084, 17.29], [7.112, 0.526, 13.583], [4.226, 10.461, 16.622], [0.355, 2.443, 11.637], [8.326, 4.57, 19.346]]}, "run_times": ["melt and quench of 2 cells with the learned potential PET-MAD, 64 runs (166 atoms): 2,057 to 5,194 s each on 4 vCPUs (AMD EPYC, Intel Xeon).", "r²SCAN relaxation, 127 runs (166 atoms): 99 to 726 s each on 16 vCPUs (AMD EPYC, Intel Xeon).", "HSE06 single point, 4 runs (166 atoms): 439 to 823 s each on 16 vCPUs (AMD EPYC, Intel Xeon)."]}